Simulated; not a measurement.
{"formula": "Nb3Te", "space_group": "Pm-3n", "property": "core-level binding energy in X-ray photoemission", "of": {"line": "Te 3d5/2"}, "method": {"name": "HSE06 without the valence electrons' spin–orbit coupling, with a core electron lifted to the Fermi level on one atom in a supercell of 32 atoms, and the valence electrons relaxed (ΔSCF)", "program": "dft", "known_error": "In our tests without moments, this calculation in HSE06 put 15 measured lines of elements past Ti too low by 0.4 to 2.8 eV, so only differences between one element's crystals should be set against measurements."}, "notes": ["The energies are the calculation's own, with no measured line to set their scale. In the supercell, the DFT code's search for a lower state of the electrons was off. Satellites, vibrations and surfaces are left out.", "The remaining notes are on the crystal's structure and ground state.", "The measured crystal that matches it was made under high pressure, and may be only metastable at normal pressure."], "values": {"binding_energy_from_the_fermi_level_eV": 571.44, "counted_from": "the Fermi level"}, "structure": {"cell": {"a": 5.269}, "sites": [["Nb", "6c", 0.25, 0, 0.5], ["Te", "2a", 0, 0, 0]], "relaxed_in": "r²SCAN", "starting_structure": "a measured one from the Crystallography Open Database"}, "ground_state": {"method": "r²SCAN", "program": "dft", "energy_above_hull_meV_per_atom": 29, "magnetic_order": "none"}, "notes_on_the_results": {"notes": ["The same calculation in plain r²SCAN gives 574.06 eV. Part of that difference is the core's own, and alike in all of the element's crystals."]}, "run_times": {"this_property": ["HSE06 single point (8 atoms, 256 k-points): 66 s on 16 vCPUs (Intel Xeon).", "HSE06 ΔSCF core-level binding energy from a ground state and a spin-polarised core-hole run (32 atoms, 4×4×4 k-mesh): 62 min on 16 vCPUs (Intel Xeon).", "r²SCAN single point (8 atoms, 256 k-points): 5 s on 4 vCPUs (AMD EPYC).", "r²SCAN ΔSCF core-level binding energy from a ground state and a spin-polarised core-hole run (32 atoms, 4×4×4 k-mesh): 42 s on 16 vCPUs (Intel Xeon).", "Together these used 17 vCPU-hours."]}}